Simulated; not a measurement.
{"formula": "Tl2Ba(CO3)2", "space_group": "R-3m", "property": "effective masses", "method": {"name": "r²SCAN without spin–orbit coupling or phonons, as the bare bands' conductivity masses, averaged over each edge's carriers at 300 K", "program": "The DFT code and BoltzTraP2 26.3.1"}, "notes": ["A carrier's mass is the harmonic mean over directions.", "The distance to the next band is the least at one k-point, among the states within 0.1 eV of the edge.", "Spin–orbit coupling on its heavy atoms can change the masses markedly.", "The remaining notes are on the crystal's structure and ground state.", "The gap in r²SCAN is typically 20 to 30% too narrow, by our tests.", "With spin–orbit coupling a gap in r²SCAN is usually too narrow, so it needn't be nearer the real one than the gap without."], "caution": "Some of these results are doubtful; see the notes after them.", "structure": {"cell": {"a": 5.644, "c": 20.55}, "sites": [["Tl", "6c", 0, 0, 0.2025], ["Ba", "3a", 0, 0, 0], ["C", "6c", 0, 0, 0.4193], ["O", "18h", 0.1319, 0.8681, 0.5809]], "relaxed_in": "r²SCAN", "starting_structure": "a calculated one from the Alexandria database"}, "values": {"electron_mass_mₑ": 0.79, "electron_masses_by_direction_mₑ": {"in the ab plane": 0.71, "along c": 1.0}, "electron_density_of_states_mass_mₑ": 0.78, "effective_density_of_conduction_states_at_300_K_per_cm3": 1.7e+19, "conduction_bottom_at": "Γ", "distance_to_the_next_conduction_band_eV": 1.18, "hole_mass_mₑ": 4.0, "hole_masses_by_direction_mₑ": {"in the ab plane": 2.9, "along c": 20}, "hole_density_of_states_mass_mₑ": 5.0, "effective_density_of_valence_states_at_300_K_per_cm3": 2.8e+20, "valence_top_at": "Γ", "distance_to_the_next_valence_band_eV": 0.01}, "ground_state": {"method": "r²SCAN", "program": "dft", "energy_above_hull_meV_per_atom": 52, "magnetic_order": "none"}, "notes_on_the_results": {"on_the_method": {"known_error": "We have no test on bands as narrow as its holes', whose masses depend strongly on the functional, and whose real carriers often hop as small polarons."}}, "run_times": {"this_property": ["r²SCAN single point with band energies, 2 runs (11 atoms, 4×4×4 k-mesh): 8 s (bands at 40 k-points) and 10 s (bands at 61 k-points) on 4 vCPUs (Intel Xeon).", "r²SCAN single point with band energies, 3 runs (11 atoms, 4×4×4 k-mesh): from 7 s to 10 s (both of those: bands at 320 k-points) on 16 vCPUs (Intel Xeon), summing to 26 s.", "BoltzTraP2, band interpolation and Boltzmann transport (11 atoms, 4 bands, 278 irreducible k-points): 8 s on 4 vCPUs (Intel Xeon).", "Together these used 8.7 vCPU-minutes."]}}